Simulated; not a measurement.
{"formula": "SrPd2", "space_group": "Fd-3m", "property": "surface energy and work function", "of": {"face": "(1 0 0)", "terminations": ["Sr, with 2 Pd at 0.98 Å beneath it as cut", "2 Pd, with Sr at 0.98 Å beneath it as cut"]}, "method": {"name": "r²SCAN on a slab", "program": "dft", "known_error": "In our r²SCAN tests, work functions were 0.2 eV too low on average and up to 0.7 (37 faces of 16 crystals), and five elements' mean surface energies within 21% of measurement; compounds' are untested."}, "notes": ["The surface stress is rough: in our test on one face of a metal, it went from 0.8 to 1.9 N/m with the mesh and the thickness.", "The cut breaks 32.4 Sr–Pd (3.26 Å), 13.0 Pd–Pd (2.78 Å) and 6.5 Sr–Sr (3.40 Å) bonds per nm², for the two new faces together.", "The slab's two sides differ, so its energy and stress are their means, and any pair of numbers is in the order of the terminations.", "The slab is bare and stoichiometric. A learned potential (PET-OMat) chose its cut and starting positions, from which r²SCAN relaxed it, with its middle held. A reconstruction may have been missed, and no other thickness was tried."], "values": {"mean_surface_energy_J_per_m2": 1.16, "work_function_eV": [2.42, 3.77], "mean_tensile_surface_stress_averaged_over_directions_N_per_m": 1.5, "outer_atoms_move_out_from_slab_middle_A": [{"Sr": 0.08}, {"Pd": -0.2}]}, "structure": {"origin_choice": 2, "cell": {"a": 7.857}, "sites": [["Sr", "8a", 0.125, 0.125, 0.125], ["Pd", "16d", 0.5, 0.5, 0.5]], "relaxed_in": "r²SCAN", "starting_structure": "a measured one from the Crystallography Open Database", "slab": {"atoms": 24, "thickness_A": 15.7, "surface_cell": {"a": 5.56, "b": 5.56, "gamma": 90.0}}}, "ground_state": {"method": "r²SCAN", "program": "dft", "energy_above_hull_meV_per_atom": 0, "magnetic_order": "none"}, "notes_on_the_results": {"notes": ["Another cut of this face gives 1.06 J/m².", "Another cut of this face gives 1.1 J/m²."]}, "run_times": {"this_property": ["The learned potential PET-OMat, first guess at the structure, which DFT may not use (6 atoms): 11 s on 4 vCPUs (Intel Xeon).", "The learned potential PET-OMat, screening and relaxations of candidate slabs, 3 runs (at most 112 atoms): from 34 s (1 face) to 2.2 min (7 faces) on 16 vCPUs, summing to 3.5 min.", "r²SCAN relaxation in a fixed cell, 7 runs (cell with vacuum): from 23 s (18 atoms, 49 k-points, 4 steps) to 83 s (30 atoms, 35 k-points, 4 steps) on 16 vCPUs (AMD EPYC), summing to 5.9 min.", "r²SCAN single point, 10 runs: from 24 s (18 atoms, 100 k-points, cell with vacuum) to 1.7 min (30 atoms, 70 k-points, cell with vacuum) on 16 vCPUs (AMD EPYC), summing to 9.5 min.", "r²SCAN single point, 3 runs (6 atoms): from 52 s (1,500 k-points) to 99 s (1,680 k-points) on 4 vCPUs (AMD EPYC), summing to 3.5 min.", "Together these used 5.3 vCPU-hours.", "These runs were for 7 cuts of its faces together."]}}